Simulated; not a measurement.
{"film": "amorphous InGaZnO₄", "defect": "one H in an oxygen vacancy", "method": "Plane-wave PAW DFT in VASP 6.6.1, with the potentials In_d, Ga_d_GW, Zn, O and H, at 450 eV, in a periodic amorphous cell of about 72 metal atoms, made self-consistent at the one k-point (¼, ¼, ¼). Each run begins with a rough one in PBEsol, which in a charged cell gives a BRMIX warning, as it starts from neutral atoms. Every run is a single point at a structure that r²SCAN relaxed in our DFT code, in a cell that a learned potential had quenched. A defect's structure is a minimum from a search about one site. It needn't be the lowest there, nor its charge the stable one. The cell has one defect for about 100 O, and a uniform background cancels any charge. Its O are matched to the perfect film's by the least movement, which also names any vacant site, and a distance from the defect is from the nearest of that site and its H. r²SCAN and LAK are meta-GGAs, and HSE06 is a screened hybrid. A shift is a core electron's binding energy, as XPS sees it, less its element's mean in the perfect cell. An initial-state shift has no hole, and is that of the depth of r²SCAN's 1s level, for the metals too. A shift with the hole comes from the cost in total energy of taking an electron from one atom's O 1s, In 3d, Ga 2p or Zn 2p shell and out of the cell, while the valence electrons relax, without spin, and the atoms and the other core electrons are held. That cost less the 1s level's depth is set against its mean over eight O, or two atoms of that metal, drawn at random from the perfect cell, and the difference is added to the initial-state shift. A defect's cell is aligned with the perfect one on the levels of the half of the atoms that lie furthest from the defect. The atoms described are any hydroxyl's O, the nearest metal to any H on metal and, where electrons are trapped, the nearby metal or pair of metals whose spheres gain most s electrons in r²SCAN. Beside an H, those must also match the metals that hold the electrons in our DFT code. If that leaves no O or no metal, the most changed one is added, which is that within 4 Å whose 1s level the defect moves most, up or down. In, Ga and Zn count as bonded to O within 2.65, 2.35 and 2.5 Å, and to H within 2.45, 2.2 and 2.25, and H to O within 1.3.", "film's_making": "The film is modelled by 8 cubic, periodic and stoichiometric cells of 168 atoms, with no surface and no hydrogen of their own. A learned potential cooled each from a melt, at 10 K/ps from 1,900 to 700 K, at no pressure. r²SCAN relaxed the cells to zero pressure, though a cube keeps a shear stress of about 1 GPa, and aged them: it put a vacancy (neutral, and +2) or a proton at each O, or a hydride beside each metal atom, relaxed, undid that and relaxed again, and kept any form that was over 0.04 eV lower with no O–O or metal–metal bond. A wider search can still find lower ones. A sputtered or ALD film isn't made so, and its structure may differ.", "known_errors": "An initial-state shift can have the wrong sign beside a defect: in our first 450 or so defects, r²SCAN's hole added 0.4 to 1.0 eV at a hydroxyl, and took 0.3 to 1.0 eV from a metal with trapped electrons, 0.2 ± 0.1 from a hydride's metal and 0.1 ± 0.2 from an O beside a vacancy. Beside a charged defect that was alone, with no free carriers, the shifts would be roughly 0.2 eV higher for each positive charge and lower for each negative one, which can be 100% of them, and that isn't added. The few drawn atoms leave the zero of the shifts with a hole unsure by about 0.04 eV, or 8% of a shift of 0.5 eV. In five defects' cells, a cutoff of 600 eV or four k-points moved r²SCAN's shifts by at most 0.01 eV, or 2% of their mean size. Between gases, such shifts were within about 5% of those of PySCF with all electrons, though each metal had only two or three gases. No larger cell was tried, and no second code has repeated a film.", "lab_check": "Against hydroxyls' measured O 1s shifts in eight crystalline hydroxides and oxyhydroxides, r²SCAN's were 14% (0.16 eV) off on average, mostly too small, which passes our bar of 25%. LAK's and HSE06's were 12% off. In amorphous InGaZnO₄, ZnGa₂O₄ and ZnAl₂O₄, seven separations of O 1s from a metal's line, less the same in that metal's own oxide, were 92% (0.23 eV) off in r²SCAN, which misses that bar, though the sources themselves scatter by 0.1 to 0.3 eV. The shifts of metal–metal bonds in GaSe and InSe had the right sign and were 33% too small, but are too few for a test. No shift at a vacancy or a hydride was checked.", "series": "XPS shifts: single H atoms in oxygen vacancies in amorphous InGaZnO₄", "cell": {"name": "cell 4, site 130", "atoms_with_no_defect": "In24 Ga24 Zn24 O96", "side_Å": 12.96, "film's_density_g/cm³": 5.84}, "charge": "−1", "hydrogen_is": "H on metal", "metals_about_the_vacant_site_in_the_perfect_film": "Ga2Zn", "atoms_within_4_Å_of_the_defect_or_described_below,_by_their_numbers_in_this_cell,_xyz_in_Å": "the vacant site: -0.25 0.05 0.70; H 167: 0.00 0.00 0.00; Zn 70: 1.64 0.52 0.01; Ga 29: -1.40 -0.92 -0.46; O 154: -2.52 -0.20 0.84; O 133: -0.82 -1.37 2.85; Ga 25: -2.02 0.15 2.68; O 118: 2.06 -0.10 2.09; O 107: 1.43 0.98 -2.07; O 120: -1.46 -0.48 -2.27; O 159: -0.90 -2.62 0.12; O 96: -0.58 1.52 3.08; O 143: 2.50 -1.29 -0.53; O 83: -1.56 2.68 0.44; Zn 59: -0.28 0.88 -2.94; Ga 47: 1.01 0.58 3.47; In 19: 1.15 -2.95 -0.16; Zn 57: -1.70 -2.78 1.88; O 165: 2.80 2.07 0.47; Zn 66: -0.90 3.25 2.10; O 151: 0.69 -2.74 -2.21; In 21: -3.47 1.77 0.50; Ga 38: 2.72 -1.80 2.45; O 91: -3.29 1.64 2.66; In 3: 3.04 -0.40 -2.53; Ga 45: -3.66 -1.18 4.01", "about_this_form": ["A wider search in r²SCAN has since found a lower form at this site and charge.", "In r²SCAN this form's highest filled level lies over the conduction edge or within 0.3 eV of it, so in a larger cell the band may take its electrons.", "Its H is bonded as at charge +1, and metals nearby trap the two further electrons. Except in Ga-rich films with no In, such forms nearly always lie over their site's form at +1 in HSE06, even with the Fermi level at the conduction edge."], "atoms": [{"line": "O 1s of atom 133", "is": "the most changed O within 4 Å", "neighbours_(and_how_many_O_each_metal_has)": "Zn at 1.92 Å (4 O), Ga at 1.94 Å (4 O), Zn at 1.96 Å (4 O)", "from_the_defect_Å": 2.64, "in_the_perfect_film": "Ga at 1.93 Å (5 O), Ga at 1.96 Å (5 O), Zn at 1.99 Å (4 O), Zn at 2.13 Å (4 O)", "moved_from_there_Å": 1.15, "initial-state_shift_in_r²SCAN_eV": -0.56, "of_which_the_change_from_the_perfect_film_eV": -1.26, "shift_with_the_hole_eV": {"r²SCAN": -1.05, "LAK": -1.14, "HSE06": -1.2}}, {"line": "Zn 2p of atom 70", "is": "the nearest metal to an H on metal", "neighbours": "O at 1.99, 2.08, 2.14 and 2.21 Å; H at 1.72 Å; nearest metal In at 3.05 Å", "from_the_defect_Å": 1.72, "in_the_perfect_film": "O at 1.95, 2.02, 2.13, 2.16 and 2.18 Å; nearest metal In at 3.16 Å", "moved_from_there_Å": 0.21, "initial-state_shift_in_r²SCAN_eV": 0.25, "of_which_the_change_from_the_perfect_film_eV": 0.67, "shift_with_the_hole_eV": {"r²SCAN": 0.12, "LAK": 0.12, "HSE06": 0.13}}, {"line": "Ga 2p of atom 45", "is": "a metal with a share of the trapped electrons", "neighbours": "O at 1.93, 1.94, 2.07 and 2.31 Å; nearest metal Ga at 2.49 Å", "from_the_defect_Å": 4.91, "in_the_perfect_film": "O at 1.90, 1.91, 1.93, 2.01 and 2.11 Å; nearest metal Zn at 2.97 Å", "moved_from_there_Å": 0.13, "s_electrons_gained_in_r²SCAN": 0.17, "initial-state_shift_in_r²SCAN_eV": -0.04, "of_which_the_change_from_the_perfect_film_eV": -0.37, "shift_with_the_hole_eV": {"r²SCAN": -0.81, "LAK": -0.85, "HSE06": -0.96}}, {"line": "Ga 2p of atom 25", "is": "a metal with a share of the trapped electrons", "neighbours": "O at 1.94, 1.94, 1.96 and 2.03 Å; nearest metal Ga at 2.49 Å", "from_the_defect_Å": 2.66, "in_the_perfect_film": "O at 1.93, 1.96, 1.96, 1.97 and 1.97 Å; nearest metal Ga at 2.91 Å", "moved_from_there_Å": 0.76, "s_electrons_gained_in_r²SCAN": 0.08, "initial-state_shift_in_r²SCAN_eV": -0.1, "of_which_the_change_from_the_perfect_film_eV": -0.26, "shift_with_the_hole_eV": {"r²SCAN": -0.76, "LAK": -0.83, "HSE06": -0.89}}], "other_atoms_within_4_Å": {"columns": "the atom (and its neighbours), its distance from the defect in Å, its initial-state shift in r²SCAN, and the change in that from the perfect film, in eV", "rows": ["Ga 29 (4 O and 1 H, was 4 O) 1.74 0.15 0.26", "O 154 (InGa3) 2.30 0.00 0.26", "O 118 (InGa2Zn) 2.69 0.42 0.09", "O 107 (InZn3) 2.70 0.19 -0.14", "O 120 (In2GaZn) 2.74 0.22 -0.15", "O 159 (InGaZn) 2.77 -0.20 -0.06", "O 96 (Ga2Zn2) 2.81 0.57 -0.02", "O 143 (In2GaZn) 2.86 0.06 0.04", "O 83 (InGaZn) 2.95 -0.40 -0.11", "Zn 59 (4 O, was 3 O) 3.08 0.35 -0.45", "Ga 47 (4 O) 3.08 0.03 0.05", "In 19 (5 O) 3.17 -0.19 0.04", "Zn 57 (4 O) 3.39 -0.11 -0.12", "O 165 (InGaZn) 3.51 0.00 0.18", "Zn 66 (4 O) 3.55 0.21 0.03", "O 151 (In3) 3.59 -0.80 0.08", "In 21 (6 O) 3.66 -0.34 -0.16", "Ga 38 (4 O) 3.91 -0.04 0.06", "O 91 (In2Ga) 3.96 -0.44 0.03", "In 3 (6 O) 3.98 0.21 -0.01"]}, "initial-state_shifts_in_r²SCAN_of_the_cell's_95_O": {"mean_change_from_the_perfect_film_of_the_12_within_4_Å_eV": -0.09, "greatest_eV": {"here": 1.14, "at_the_same_sites_in_the_perfect_film": 1.13}, "number_over_+0.8_eV": {"here": 1, "at_the_same_sites_in_the_perfect_film": 1}}, "rough_addition_to_the_shifts_beside_the_defect_if_it_were_alone,_with_no_background_or_free_carriers,_as_a_point_charge_in_the_film's_calculated_static_permittivity_eV": -0.2, "mean_seconds_for_one_hole_on_16_vCPUs,_with_the_last_two_starting_from_r²SCAN's_orbitals": {"the start in PBEsol": 214, "r²SCAN": 361, "LAK": 424, "HSE06": 2138}, "run_times": ["r²SCAN ground state, with core levels and field gradients, in VASP, 2 runs (168 atoms): 550 to 1,881 s each on 16 vCPUs (Intel Xeon).", "single points with a core hole in r²SCAN, then LAK, then HSE06, in VASP, 4 runs (168 atoms): 2,428 to 3,996 s each on 16 vCPUs (AMD EPYC, Intel Xeon).", "LAK ground state, with core levels and field gradients, in VASP (168 atoms): 853 s on 16 vCPUs (AMD EPYC).", "HSE06 ground state, with core levels and field gradients, in VASP (168 atoms): 3,174 s on 16 vCPUs (AMD EPYC)."]}